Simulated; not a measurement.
{"material": "amorphous Sb₃₈Se₅₇S₅", "nominal_atomic_percent": {"S": 5.0, "Sb": 38.0, "Se": 57.0}, "how_its_cells_were_made": "A learned potential (a NEP) cooled 6 melts of about 100 atoms (starting temperature 1200 K) at 0.7 to 6.3 K/ps, under 0.3 GPa, and another, PET-MAD, annealed them. VASP, in r²SCAN+rVV10 without spin, then relaxed each glass's atoms and volume at 0 K. The melts were cooled under a load, which was chosen to bring six trial glasses near their measured densities. So fast a quench leaves more disorder than a real glass has, and the composition may really crystallise or unmix.", "cell": "Number 5 of 6. One cell's values scatter about the glass's.", "atoms_in_the_cell": {"S": 5, "Sb": 38, "Se": 57}, "structure": {"method": "A learned potential's quench, last relaxed in r²SCAN+rVV10 by our DFT code.", "cubic_cell_side_angstrom": 14.391, "positions_angstrom": {"S": [[1.32, 7.2, 3.65], [8.79, 13.46, 9.15], [3.07, 10.44, 7.9], [0.74, 0.89, 0.81], [11.14, 1.66, 9.95]], "Sb": [[14.01, 1.07, 7.91], [5.96, 0.03, 3.44], [13.16, 9.82, 8.55], [5.81, 10.08, 13.54], [7.94, 5.93, 9.04], [11.2, 12.96, 8.68], [2.21, 8.98, 5.12], [13.12, 13.8, 0.04], [4.9, 3.76, 7.32], [3.41, 2.27, 1.14], [0.01, 7.12, 11.3], [4.3, 5.76, 4.08], [11.5, 5.58, 0.13], [2.65, 12.78, 7.05], [10.59, 5.94, 6.31], [14.04, 3.03, 1.18], [5.17, 10.9, 9.1], [8.69, 1.47, 9.91], [0.29, 0.36, 4.22], [3.64, 5.86, 0.22], [9.44, 9.42, 8.27], [1.05, 4.59, 8.73], [10.79, 10.81, 1.78], [8.08, 2.64, 5.22], [10.96, 1.79, 3.33], [4.82, 13.65, 11.82], [4.09, 4.62, 11.17], [1.04, 12.75, 11.58], [8.47, 6.89, 12.62], [5.64, 9.68, 3.36], [11.65, 4.02, 9.36], [2.92, 12.16, 2.9], [8.34, 13.02, 6.3], [8.13, 13.1, 14.29], [13.38, 9.74, 13.64], [14.24, 6.16, 5.37], [7.09, 2.35, 13.46], [8.75, 7.53, 2.31]], "Se": [[9.76, 4.5, 4.22], [12.72, 3.58, 7.08], [12.86, 9.23, 1.74], [6.18, 7.43, 1.96], [8.31, 10.12, 4.21], [2.87, 4.69, 5.97], [5.9, 11.55, 1.31], [4.69, 8.0, 5.52], [11.38, 10.99, 10.28], [11.18, 6.92, 12.34], [0.4, 9.58, 10.57], [8.26, 4.61, 11.33], [0.58, 11.83, 14.34], [6.47, 4.9, 5.34], [8.39, 12.4, 3.63], [5.58, 2.14, 11.37], [11.42, 1.64, 0.42], [1.63, 1.41, 6.34], [9.0, 0.6, 12.63], [4.81, 13.47, 9.1], [5.34, 4.09, 1.21], [10.13, 1.04, 5.77], [1.02, 12.05, 4.77], [0.56, 12.91, 8.67], [13.9, 3.82, 10.71], [5.89, 0.27, 0.2], [12.86, 14.12, 5.97], [10.68, 11.42, 6.59], [7.53, 11.58, 12.27], [6.26, 0.7, 5.99], [9.1, 9.26, 0.4], [7.78, 8.26, 10.39], [1.86, 4.06, 2.24], [0.73, 7.72, 13.72], [13.34, 14.26, 11.85], [8.58, 7.71, 6.39], [11.12, 3.33, 13.18], [3.73, 1.4, 3.59], [13.31, 2.94, 3.75], [11.61, 7.74, 8.74], [2.36, 4.14, 13.12], [7.7, 1.92, 2.71], [0.75, 7.82, 7.15], [12.02, 7.36, 4.68], [8.98, 5.33, 0.77], [5.19, 6.61, 12.65], [11.09, 11.99, 13.85], [2.33, 6.53, 10.1], [2.52, 0.39, 12.08], [8.19, 3.25, 7.86], [2.87, 2.84, 9.31], [4.71, 11.93, 4.79], [12.19, 13.78, 2.75], [6.87, 10.76, 7.11], [3.75, 11.21, 12.41], [5.33, 5.97, 8.73], [3.08, 9.6, 2.36]]}}, "density": {"method": "The volume that VASP's r²SCAN+rVV10 gave after the learned potential's quench.", "known_error": "It was about 4% under the measured density in 32 chalcogenide glasses and films.", "g_per_cm3": 5.17}, "thermal_conductivity": {"method": "Calculated by the harmonic theory of Allen and Feldman, in r²SCAN+rVV10 without spin, by our plane-wave PAW DFT code. That relaxed the cell's atoms again at its volume, to 0.003 eV/Å, and found its force constants by perturbation theory, at 300 eV and Γ. They were interpolated to 4×4×4 wavevectors. The long-ranged forces of the Born charges are left out in this cell, where the filled and empty levels at that k-point, which may be a defect's, lie within 0.5 eV, and the levels there are smeared by 0.05 eV. A mode's diffusivity sums its couplings to the others by the heat flux, and we gave that sum's delta function a Gaussian's standard deviation of 0.35 meV, which is four spacings of the lower half of the modes. The modes have Bose–Einstein statistics, and the structure is frozen at every temperature. Anharmonicity, the long free paths of sound waves, any electrons' heat and a film's interfaces are left out.", "known_error": "It usually reads low, and it failed its check on changes. For about 35 chalcogenide glasses and films at room temperature, it gave a median of about 0.75 of the measured value, and 0.6 to 1.15 for eight in ten. Most bulk selenides read about 0.7, as did Ge₂Sb₂Te₅, the best-measured film, while one laboratory's films and two Te-rich glasses mostly read high. It followed the changes among bulk Ge–Ga–Se glasses, but among like tellurides it did worse than assuming none. Other temperatures are unchecked, and many such glasses soften or crystallise below 600 K.", "at_300_k_w_per_m_k": 0.203, "along_x_y_and_z_at_300_k_w_per_m_k": [0.213, 0.2, 0.197], "by_temperature_w_per_m_k": {"100 K": 0.181, "150 K": 0.194, "200 K": 0.199, "250 K": 0.202, "300 K": 0.203, "400 K": 0.205, "500 K": 0.206, "600 K": 0.206}}, "notes_on_the_results": {"remarks": ["3 of the 6 melts showed Bragg peaks at first, and ended amorphous only when cooled again, faster."]}, "run_times": ["r²SCAN+rVV10 relaxation, perturbation theory and Allen–Feldman sums in our DFT code (100 atoms): 988 s on 16 vCPUs (AMD EPYC)."]}